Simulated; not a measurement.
{"formula": "Sr4ZnSn", "space_group": "P-1", "property": "electric field gradients and quadrupole couplings", "method": {"name": "r²SCAN", "program": "dft", "known_error": "These runs use the DFT code's usual PAW data, as the ground state did."}, "notes": ["The gradients are for atoms at rest. Vzz is the tensor's principal value of largest size. A coupling is the size of eQVzz/h, for the isotope's tabulated quadrupole moment Q (Stone, IAEA, INDC(NDS)-0833, 2021). A site's number counts its element's sites in the structure's order.", "Spin–orbit coupling is left out, which can move the gradients at and beside Sn. In our tests it moved some heavy elements' by next to nothing, and Bi's in Bi₂Se₃ by over half.", "The gradients are those of the magnetic state, whose order, uneven filling of the orbitals or slight distortion can give a site a gradient or an asymmetry that the structure's symmetry forbids. Where it makes a site's atoms differ, the largest is given. An NQR line leaves out the hyperfine field of that order, which would split it.", "The remaining notes are on the crystal's structure and ground state.", "r²SCAN can give a metal moments that are too large, or that the real one lacks, and can choose the wrong order."], "caution": "Some of these results are doubtful; see the notes after them.", "values": {"sites": {"Sr1": {"Vzz_1e21_V_per_m2": -4.76, "asymmetry": 0.56, "isotope": "87Sr", "quadrupole_coupling_size_MHz": 35.1, "highest_NQR_line_MHz": 5.7}, "Sr2": {"Vzz_1e21_V_per_m2": -4.05, "asymmetry": 0.96, "isotope": "87Sr", "quadrupole_coupling_size_MHz": 29.9, "highest_NQR_line_MHz": 4.58}, "Sr3": {"Vzz_1e21_V_per_m2": 4.39, "asymmetry": 0.45, "isotope": "87Sr", "quadrupole_coupling_size_MHz": 32.4, "highest_NQR_line_MHz": 5.31}, "Sr4": {"Vzz_1e21_V_per_m2": -5.5, "asymmetry": 0.98, "isotope": "87Sr", "quadrupole_coupling_size_MHz": 40.5, "highest_NQR_line_MHz": 6.2}, "Zn": {"Vzz_1e21_V_per_m2": 2.15, "asymmetry": 0.92, "Vzz_axis": "at 82° to its shortest bond (to Zn)", "isotope": "67Zn", "quadrupole_coupling_size_MHz": 6.35, "highest_NQR_line_MHz": 1.7}, "Sn": {"Vzz_1e21_V_per_m2": 9.66, "asymmetry": 0.59}}}, "structure": {"cell": {"a": 7.126, "b": 8.844, "c": 8.97, "alpha": 113.37, "beta": 99.78, "gamma": 104.52}, "sites": [["Sr", "2i", 0.0315, 0.3593, 0.2641], ["Sr", "2i", 0.2004, 0.8734, 0.3254], ["Sr", "2i", 0.3674, 0.1479, 0.9488], ["Sr", "2i", 0.4004, 0.4044, 0.6794], ["Zn", "2i", 0.1749, 0.4897, 0.9922], ["Sn", "2i", 0.4086, 0.7751, 0.6428]], "relaxed_in": "r²SCAN", "starting_structure": "a calculated one from the Alexandria database"}, "ground_state": {"method": "r²SCAN", "program": "dft", "energy_above_hull_meV_per_atom": 65, "magnetic_order": "antiferromagnetic"}, "notes_on_the_results": {"notes": ["At Sr1, Sr2, Sr3, Sr4 and Sn, a coarser mesh of k-points may change the gradient by up to a quarter, or by 0.04 × 10²¹ V/m² where it is small.", "Where the asymmetry is near 1, Vzz's sign and axis say little.", "The remaining notes are on the crystal's structure and ground state.", "The crystal's relaxation began in space group C2/c with 12 atoms in the primitive cell, and didn't keep that symmetry.", "Against the structure on which the magnetic orders were first compared, the lowest one's relaxation strains the crystal by up to 5.8% and shifts atoms by up to 0.51 Å."]}, "run_times": {"this_property": ["r²SCAN single point with electric field gradients (24 atoms, 245 k-points, spin-polarised): 82 s on 60 vCPUs (Intel Xeon).", "r²SCAN single point with electric field gradients on a coarser k-mesh as a check (24 atoms, 120 k-points, spin-polarised): 3.5 min on 16 vCPUs (Intel Xeon).", "Together these used 2.3 vCPU-hours."]}}